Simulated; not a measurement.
{"formula": "Mg5In4Ga2", "space_group": "Pbam", "property": "Bader charges", "method": {"name": "r²SCAN, with Bader's analysis of the density", "program": "our DFT code", "known_error": "In our tests on over 100 crystals, our DFT code's and VASP's mean charges of an element differed by 0.01 e in the median, and by about 0.3 e at most, in perchlorates, where our DFT code's match a calculation with all the electrons."}, "notes": ["Sites are numbered by element in the order of the structure's list, and are given only where an element's atoms differ by 0.05 e or more.", "A Bader charge is not an oxidation state: in a salt it's usually smaller, and in an alloy it also counts how the atoms share the space.", "Our own script averages the atoms' charges, and gives any maximum of the density on a bond between two like atoms of a non-metal or metalloid to those atoms.", "Electrons between the atoms, as in an electride, count as an atom's unless the density has a maximum there."], "values": {"mean_charges_e": {"Mg": 1.47, "In": -1.03, "Ga": -1.62}, "charges_of_unlike_sites_e": {"Mg1": 1.42, "Mg2": 1.48, "Mg3": 1.48, "In1": -0.92, "In2": -1.13}, "mean_basin_volumes_Å3": {"Mg": 7.9, "In": 34.1, "Ga": 32.0}}, "structure": {"cell": {"a": 6.974, "b": 16.079, "c": 4.287}, "sites": [["Mg", "2a", 0, 0, 0], ["Mg", "4g", 0.1039, 0.4113, 0], ["Mg", "4g", 0.2315, 0.2134, 0], ["In", "4h", 0.0912, 0.8622, 0.5], ["In", "4h", 0.2012, 0.5524, 0.5], ["Ga", "4h", 0.0269, 0.3011, 0.5]], "relaxed_in": "r²SCAN", "starting_structure": "a calculated one from the Alexandria database"}, "ground_state": {"method": "r²SCAN", "program": "our DFT code", "energy_above_hull_meV_per_atom": 32, "magnetic_order": "none"}, "run_times": {"this_property": ["Our DFT code, r²SCAN single point with Bader charges (22 atoms, 216 k-points): 26 s on 16 vCPUs (AMD EPYC)."]}}